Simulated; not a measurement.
{"formula": "TlSr2ScO5", "space_group": "Ima2", "property": "relaxed structure and formation energy", "method": {"name": "r²SCAN", "program": "dft", "known_error": "On oxides and halides in our tests, it missed measured formation enthalpies by 0.07 eV per atom and volumes by 1% on average. Its competing phases and elements may have used any of our builds. Put on one zero, their energies agreed within 0.13 meV per atom in nine of ten, but about one magnetic run in fifty ended in another state."}, "notes": ["A learned potential took the relaxation's first steps, and DFT finished it. No distortion of lower symmetry was looked for, except any that an order of spins or orbitals brings, so the crystal may be unstable against one.", "The values with spin–orbit coupling rest on a further run, with no atom moved. All the others leave it out.", "The hull is built from a list of measured and predicted phases of these elements, in the same method. Most of those were relaxed by a learned potential and then loosely by DFT, which in a few left the potential's cell as it was.", "In our tests the cohesive energies of 22 transition metals missed by 0.4 eV per atom on average, and a compound carries its elements' errors in proportion.", "Without spin–orbit coupling, which lowers free atoms of Tl, Pb, Bi and Po, the cohesive energy is too high.", "A label such as O1 counts that element's sites, in the structure's order.", "Our list of phases has no other structure of this formula, so none was compared.", "The gap in r²SCAN is typically 20 to 30% too narrow, by our tests."], "structure": {"cell": {"a": 16.389, "b": 5.889, "c": 5.741}, "sites": [["Tl", "4b", 0.25, 0.0455, 0], ["Sr", "8c", 0.1045, 0.5157, 0.0292], ["Sc", "4a", 0, 0, 0.0363], ["O", "4b", 0.25, 0.0906, 0.6088], ["O", "8c", 0.0107, 0.2468, 0.7853], ["O", "8c", 0.1306, 0.5618, 0.5634]], "relaxed_in": "r²SCAN", "before_relaxation": {"source": "a guess, made by putting other elements into another crystal's structure, and relaxing or resizing it with learned potentials", "space_group": "Ima2", "cell": {"a": 16.395, "b": 5.892, "c": 5.739}, "sites": [["Tl", "4b", 0.25, 0.0481, 0], ["Sr", "8c", 0.1045, 0.5161, 0.0328], ["Sc", "4a", 0, 0, 0.0394], ["O", "4b", 0.25, 0.0878, 0.6066], ["O", "8c", 0.0111, 0.2475, 0.7891], ["O", "8c", 0.1304, 0.5622, 0.5621]]}}, "values": {"formation_energy_eV_per_atom": -2.667, "energy_above_hull_meV_per_atom": 0, "cohesive_energy_eV_per_atom": 5.32, "band_gap_eV": 1.38, "gap_is_direct": false, "least_direct_gap_eV": 1.39, "density_g_per_cm3": 6.05, "volume_Å3_per_atom": 15.39, "magnetic_order": "none", "formation_energy_with_spin_orbit_eV_per_atom": -2.661, "band_gap_with_spin_orbit_eV": 1.4, "least_direct_gap_with_spin_orbit_eV": 1.41, "dimensions_of_bonding": 3, "is_polar": true, "nearest_neighbours_Å": {"Sc–O": 2.05, "Tl–O": 2.09, "Sr–O": 2.51}, "neighbours": {"Tl": "4 O (2 at 2.09, 1 at 2.23 and 1 at 2.26 Å) [TlO₄, with angles of 100, 102, 104 and 139°]", "Sr": "8 O (7 at 2.51 to 2.75 and 1 at 3.11 Å) [1 more O at 3.43 Å]", "Sc": "6 O (2 at 2.05, 2 at 2.07 and 2 at 2.18 Å) [ScO₆ octahedron, angles 85 to 95°]", "O1": "2 Tl at 2.23 and 2.26 Å (113° apart) and 2 Sr at 2.51 Å", "O2": "2 Sc at 2.05 and 2.07 Å (170° apart) and 4 Sr at 2.61 to 2.75 Å", "O3": "1 Tl at 2.09 Å, 1 Sc at 2.18 Å (Tl–O–Sc 149°) and 3 Sr (1 at 2.53, 1 at 2.72 and 1 at 3.11 Å)"}, "shortest_distances_of_other_pairs_Å": {"Sr–Sc": 3.31, "Sr–Sr": 3.43, "Tl–Sr": 3.62, "Tl–Tl": 3.75}, "lowest_mixture_of_other_formulas": [{"formula": "Tl2Sr2O5", "space_group": "Cmc2_1", "share_of_atoms": 0.5, "formation_energy_eV_per_atom": -1.826, "structure_is_from": "the Materials Project"}, {"formula": "SrSc2O4", "space_group": "Pnma", "share_of_atoms": 0.389, "formation_energy_eV_per_atom": -3.647, "structure_is_from": "the Materials Project"}, {"formula": "SrO", "space_group": "Fm-3m", "share_of_atoms": 0.111, "formation_energy_eV_per_atom": -2.976, "structure_is_from": "the Materials Project"}], "energy_above_that_mixture_meV_per_atom": -5}, "notes_on_the_results": {"notes": ["Through its 4 O, Tl shares edges with 2 Sr, and corners with 2 Tl (Tl–O–Tl 113°), 6 Sr and 2 Sc. Through its 8 O, Sr shares faces with 3 Sr and 3 Sc, edges with 1 Tl and 1 Sc, and corners with 3 Tl and 9 Sr. Through its 6 O, Sc shares faces with 6 Sr, edges with 2 Sr, and corners with 2 Tl and 4 Sc (Sc–O–Sc 170°).", "The formation energy is relative to hcp Tl, fcc Sr (ferromagnetic in r²SCAN, unlike the real metal; the moments lower that metal by about 8 meV per Sr atom), hcp Sc (ferromagnetic in r²SCAN, unlike the real metal; the moments lower that metal by about 40 meV per Sc atom) and O₂ molecules.", "The relaxed crystal is itself among the listed phases, one built by analogy with a form of Sr₂ScGaO₅.", "No moments survive from a start with parallel spins.", "The band gap is indirect, from the zone-boundary point k = (1, 0, 0) to Γ. The least direct gap lies at Γ. Here k is in the reciprocal axes of the conventional cell."]}, "run_times": {"relaxation_and_ground_state": ["The learned potential PET-MAD, first guess at the structure, which DFT may not use (18 atoms): 10 s on 4 vCPUs (Intel Xeon).", "r²SCAN single point, 3 runs (18 atoms): from 11 s (24 k-points) to 30 s (147 k-points) on 4 vCPUs (AMD EPYC), summing to 64 s.", "r²SCAN relaxation (18 atoms, 32 k-points, 5 steps): 29 s on 4 vCPUs (AMD EPYC).", "r²SCAN single point with band energies (18 atoms, 32 k-points, bands at 61 k-points): 12 s on 16 vCPUs (AMD EPYC).", "r²SCAN single point with band energies (18 atoms, 32 k-points, bands at 8 k-points): 13 s on 4 vCPUs (AMD EPYC).", "r²SCAN+SOC single point with band energies (18 atoms, 24 k-points, bands at 10 k-points): 13 s on 16 vCPUs (AMD EPYC).", "Together these used 14 vCPU-minutes."]}}